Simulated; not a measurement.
{"formula": "Ag6In", "space_group": "R-3", "property": "optical response and colour of a metal", "method": {"name": "r²SCAN", "program": "dft", "known_error": "In our tests on 21 metals, its reflectance near 633 nm missed the measured one by 4 percentage points in the median, but by 19 to 28 in copper, TiN and AuAl₂, and in an earlier test by 38 in VN."}, "notes": ["The spectrum is that of independent particles, without local fields or spin–orbit coupling. The free electrons' damping isn't calculated, but taken as 0.1 eV. The transitions between bands are smeared by 0.1 eV, and their lifetimes, which would smooth peaks and dips, are left out.", "A reflectance is a flat surface's at normal incidence, and the colour is that of its mirror reflection in daylight. They and ε are means over polarisations. The film is free-standing and has that mean ε, and the sunlight is AM1.5G. The sphere is far smaller than the wavelength, and a value for a range is a mean over photon energy.", "r²SCAN puts the filled d bands of Ag too high, so any transitions from them begin too low, in a true metal by some tenths of an eV.", "The lowest plasmon is taken as the first energy at which ε₁ rises through zero with an ε₂ under 2, or under 5 if that zero is sharp."], "structure": {"cell": {"a": 12.309, "c": 2.894}, "sites": [["Ag", "18f", 0.0503, 0.2422, 0.6475], ["In", "3a", 0, 0, 0]], "relaxed_in": "r²SCAN", "starting_structure": "a calculated one from the Alexandria database"}, "values": {"unscreened_plasma_energy_of_free_electrons_eV": 7.94, "least_unscreened_plasma_energy_over_polarisations_eV": 7.78, "polarisation_of_plasmon_and_onset": "none, as they are those of the mean ε", "lowest_plasmon_eV": null, "interband_onset_eV": null, "reflectance_percent": {"450 nm": 63, "550 nm": 85, "633 nm": 89, "650 nm": 90}, "permittivity_at_633_nm": {"ε1": -18, "ε2": 4.8}, "interband_ε2": {"0.5 eV": 71, "0.75 eV": 42, "1 eV": 23, "1.25 eV": 14, "1.5 eV": 7.2, "2 eV": 3.8, "3 eV": 5.6, "5 eV": 3.5}, "plasmonic_quality_−ε1/ε2_at_633_nm": 3.8, "colour_CIELAB": {"L*": 94, "a*": -3, "b*": 16, "C*": 16}, "sunlight_absorbed_by_an_opaque_piece_percent": 15, "daylight_through_a_10_nm_film_percent": 47, "width_of_hyperbolic_range_eV": 0.0, "absorption_of_a_small_sphere_in_water_um2_per_um3": {"400 to 700 nm": 28, "700 to 1350 nm": 1.2}, "mean_interband_ε2_from_800_to_2500_nm": 28}, "ground_state": {"method": "r²SCAN", "program": "dft", "energy_above_hull_meV_per_atom": 50, "magnetic_order": "none"}, "notes_on_the_results": {"notes": ["The free electrons' plasma energy is 7.94 eV (7.8 across c and 8.2 along c). The mean ε₁ first rises through zero at 6.97 eV, but with an ε₂ of 2.1 that is too damped to count as a plasmon. With such a loss a zero counts only if its width is under a fifth of its energy, and this one's width is 6.35 eV. The mean ε has no plasmon up to 22 eV.", "Up to 8 eV, the mean ε₂ of the transitions between bands has a local peak of 5.6 at 3.0 eV. It is already over 1 at 0.3 eV, the lowest energy that is looked at, so no onset is given.", "At 633 nm, depending on the polarisation, it reflects 88% across c and 91% along c, a contrast of 3 points.", "The absorption of a small sphere of it in water has no strong, clear peak between 0.5 and 5 eV, but rises to 116 μm² per μm³ by 5 eV. The sphere's plasmon needs ε₁ near −3.5 and a small ε₂."]}, "run_times": {"this_property": ["r²SCAN single point with independent-particle optics (7 atoms, 540 k-points, 104 bands, k·p interpolation between the k-points): 63 s on 4 vCPUs (Intel Xeon)."]}}